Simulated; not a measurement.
{"formula": "Ag2InGaTe4", "space_group": "I-42m", "property": "electric field gradients and quadrupole couplings", "method": {"name": "r²SCAN+rVV10", "program": "dft", "known_error": "In our tests on 74 crystals, 83 quadrupole couplings of various elements lay typically 10% from the measured ones, and within 25% four times in five, though small ones can be far off."}, "notes": ["The gradients are for atoms at rest. Vzz is the tensor's principal value of largest size. A coupling is the size of eQVzz/h, for the isotope's tabulated quadrupole moment Q (Stone, IAEA, INDC(NDS)-0833, 2021).", "Spin–orbit coupling is left out, which can move the gradients at and beside In and Te. In our tests it moved some heavy elements' by next to nothing, and Bi's in Bi₂Se₃ by over half.", "The remaining notes are on the crystal's structure and ground state.", "r²SCAN+rVV10 puts Cu's and Ag's filled d levels too high, so such a compound's gap is typically 0.6 to 1.1 eV too narrow, and can close.", "With spin–orbit coupling a gap in r²SCAN+rVV10 is usually too narrow, so it needn't be nearer the real one than the gap without."], "structure": {"cell": {"a": 6.249, "c": 12.999}, "sites": [["Ag", "4d", 0, 0.5, 0.25], ["In", "2a", 0, 0, 0], ["Ga", "2b", 0, 0, 0.5], ["Te", "8i", 0.2372, 0.2372, 0.3763]], "relaxed_in": "r²SCAN+rVV10", "starting_structure": "a calculated one from the Alexandria database"}, "values": {"sites": {"Ag": {"Vzz_1e21_V_per_m2": -2.92, "asymmetry": 0.0}, "In": {"Vzz_1e21_V_per_m2": 2.75, "asymmetry": 0.0, "isotope": "115In", "quadrupole_coupling_size_MHz": 51.4, "highest_NQR_line_MHz": 8.56}, "Ga": {"Vzz_1e21_V_per_m2": -0.06, "asymmetry": 0.0, "Vzz_axis": "along c", "isotope": "69Ga", "quadrupole_coupling_size_MHz": 0.248, "highest_NQR_line_MHz": 0.124}, "Te": {"Vzz_1e21_V_per_m2": -31.9, "asymmetry": 0.66}}}, "ground_state": {"method": "r²SCAN+rVV10", "program": "dft", "energy_above_hull_meV_per_atom": 18, "magnetic_order": "none"}, "notes_on_the_results": {"notes": ["By Löwdin's projections, Ga's p orbital along the axis of Vzz holds 0.62 electrons, and the two across it 0.62 each on average. These counts move charge from anions to cations, so they compare only between sites with like neighbours, and to about 0.03 electron. In our tests an imbalance of under 0.2 electron followed the gradient poorly.", "The remaining notes are on the crystal's structure and ground state.", "Another structure of this formula, one from the Materials Project in space group I-4, lies 17 meV per atom below the crystal."]}, "run_times": {"this_property": ["r²SCAN+rVV10 single point with electric field gradients (8 atoms, 147 k-points): 50 s on 4 vCPUs (Intel Xeon).", "r²SCAN+rVV10 single point (8 atoms, 147 k-points): 22 s on 4 vCPUs (AMD EPYC).", "Together these used 4.8 vCPU-minutes."]}}